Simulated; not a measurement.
{"formula": "ZrSn2O6", "space_group": "P-31m", "property": "lattice thermal conductivity", "of": {"temperature_K": 300}, "method": {"name": "the phonons' Boltzmann equation with three-phonon, four-phonon and isotope scattering, and wave-like tunnelling between branches, on forces from r²SCAN", "program": "The DFT code, phono3py 4.13 and FourPhonon 1.3, with our own scripts for the force constants", "known_error": "In our test of r²SCAN near 300 K on 44 crystals that are bonded in three dimensions, it lay typically 13% above single crystals' measured values and 50% above polycrystals', and one in ten was off by a factor of 2."}, "notes": ["The crystal is taken as perfectly ordered, and any mixing of its elements on one kind of site, as in a solid solution, would usually lower the conductivity, and greatly if their masses differ widely.", "The conductivity is a mean over directions, for the perfect lattice as it is at 0 K, whether or not that survives to this temperature.", "The force constants were fitted to the forces in 100 randomly displaced supercells, with Born charges found by perturbation theory with r²SCAN.", "The strongest bonds set the cubic forces' share, which says little of a loosely held atom.", "The carriers' medians are weighted by the heat that each mode carries, and that of the free path needn't be the product of the other two. These medians follow whichever modes still carry the heat, so more scattering can raise them.", "Branches are counted from the lowest at each wavevector.", "The phonons' mesh has 1,331 wavevectors, and a listed mode's share of the heat is that of all its equivalent wavevectors together. The modes nearest Γ also stand for the longer waves that the mesh misses, so their shares, and those of the lowest frequencies, depend on the mesh.", "Tunnelling between branches is in the conductivity, and is left out of the shares of the heat and of the medians.", "The grains' walls are taken to scatter every phonon. The values by axis within one grain have the bulk crystal's tunnelling.", "Wavevectors q are in the reciprocal axes of the conventional cell.", "The values leave out spin–orbit coupling.", "The remaining notes are on the crystal's structure and ground state.", "The gap in r²SCAN is typically 20 to 30% too narrow, by our tests."], "structure": {"cell": {"a": 5.266, "c": 4.579}, "sites": [["Zr", "1a", 0, 0, 0], ["Sn", "2d", "1/3", "2/3", 0.5], ["O", "6k", 0.3358, 0, 0.2594]], "relaxed_in": "r²SCAN", "starting_structure": "a calculated one from the Alexandria database"}, "values": {"conductivity_W_per_m_K": 17, "conductivity_by_axis_W_per_m_K": {"a": 18, "b": 18, "c": 16}, "isotopically_pure_conductivity_W_per_m_K": 17, "conductivity_in_100_nm_grains_W_per_m_K": 9.5, "conductivity_by_axis_within_one_100_nm_grain_W_per_m_K": {"a": 9.7, "b": 9.7, "c": 9.0}, "frequency_below_which_heat_is_carried_in_100_nm_grains_cm-1": {"50%": 108, "90%": 275}, "percent_of_heat_by_the_lowest_three_branches_in_100_nm_grains": 58, "lattice_thermal_diffusivity_mm2_per_s": 6.6, "isochoric_heat_capacity_MJ_per_m3_K": 2.57, "heat_carriers": {"median_free_path_nm": 76, "median_speed_km_per_s": 3.5, "median_lifetime_ps": 19, "percent_of_heat_capacity_that_carries_half_the_heat": 1.1}, "frequency_below_which_heat_is_carried_cm-1": {"50%": 81, "90%": 216}, "percent_of_heat_by_frequency_cm-1": {"0 to 50": 27, "50 to 100": 38, "100 to 150": 16, "150 to 200": 8, "200 to 250": 4, "250 to 300": 2, "over 300": 5}, "percent_of_heat_by_branch": {"1": 34, "2": 19, "3": 21, "4": 9, "5": 4, "6": 3, "7 to 27": 11}, "modes_that_carry_the_most_heat": [{"branch": 1, "at": "q = (1/11, 0, 1/11)", "equivalent_wavevectors": 12, "frequency_cm-1": 31, "speed_km_per_s": 3.3, "lifetime_ps": 180, "percent_of_heat": 5.9}, {"branch": 3, "at": "q = (1/11, 0, 0)", "equivalent_wavevectors": 6, "frequency_cm-1": 49, "speed_km_per_s": 7.3, "lifetime_ps": 61, "percent_of_heat": 5.8}, {"branch": 1, "at": "q = (1/11, 0, 0)", "equivalent_wavevectors": 6, "frequency_cm-1": 26, "speed_km_per_s": 3.8, "lifetime_ps": 160, "percent_of_heat": 4.1}, {"branch": 3, "at": "q = (1/11, 0, 1/11)", "equivalent_wavevectors": 12, "frequency_cm-1": 69, "speed_km_per_s": 7.0, "lifetime_ps": 23, "percent_of_heat": 3.5}, {"branch": 2, "at": "q = (1/11, 0, 1/11)", "equivalent_wavevectors": 12, "frequency_cm-1": 39, "speed_km_per_s": 4.1, "lifetime_ps": 49, "percent_of_heat": 2.7}, {"branch": 2, "at": "q = (1/11, 0, 0)", "equivalent_wavevectors": 6, "frequency_cm-1": 30, "speed_km_per_s": 4.5, "lifetime_ps": 63, "percent_of_heat": 2.2}, {"branch": 3, "at": "q = (0, 0, 1/11)", "equivalent_wavevectors": 2, "frequency_cm-1": 40, "speed_km_per_s": 6.0, "lifetime_ps": 87, "percent_of_heat": 2.0}, {"branch": 1, "at": "q = (1/11, 0, 2/11)", "equivalent_wavevectors": 12, "frequency_cm-1": 51, "speed_km_per_s": 3.9, "lifetime_ps": 49, "percent_of_heat": 1.8}], "heat_capacity_weighted_anharmonic_linewidth_percent_of_frequency": 1.1, "cubic_forces_at_classical_thermal_displacements_percent_of_harmonic": 13, "four_phonon_percent_of_heat_carrying_phonons_scattering": 2, "tunnelling_percent_of_conductivity": 2}, "ground_state": {"method": "r²SCAN", "program": "dft", "energy_above_hull_meV_per_atom": 99, "magnetic_order": "none"}, "notes_on_the_results": {"notes": ["The conductivity would be 2% higher without four-phonon scattering, and 1% higher in the relaxation-time approximation.", "Our own correction for the longest sound waves, which phono3py's mesh samples poorly, gives 12% of the conductivity.", "Tunnelling isn't calculated again for the mean values without four-phonon scattering, with one isotope of each element and in grains, but is held at 0.31 W/(m K).", "By the fitted force constants, the lowest optical mode at Γ is 106 cm⁻¹, moving the atoms mostly along c, with 94% of its kinetic energy on Sn; and the lowest mode of the waves that double the cell, at L, is 70 cm⁻¹, with 59% of its kinetic energy on Sn and 32% on Zr.", "A separate calculation of its harmonic spectrum, by frozen waves, found no imaginary mode at its own wavevectors."]}, "run_times": {"this_property": ["Drawing of randomly displaced supercells: 1 s on 4 vCPUs (AMD EPYC).", "r²SCAN single point, 104 runs: from 6 s (27 atoms, 12 k-points) to 31 s (36 atoms, 12 k-points) on 4 vCPUs, summing to 26 min.", "r²SCAN DFPT permittivity and Born charges with their ground state (9 atoms, 96 k-points, further k-points of its own for the field's response): 19 s on 4 vCPUs (Intel Xeon 6975P-C).", "phono3py and FourPhonon, phonon Boltzmann transport with three-phonon scattering and randomly sampled four-phonon processes, after a fit of force constants to given forces (9 atoms, 1,331 three-phonon q-points): 7.4 min on 16 vCPUs (AMD EPYC).", "Together these used 3.8 vCPU-hours."]}}